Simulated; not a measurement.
{"material": "Si₀.₈₄₃₇₅Ge₀.₁₅₆₂₅/Si₀.₅Ge₀.₅ on Si(110)", "family": "junctions of silicon, germanium and tin", "design": {"substrate": "Si", "face": "110", "first": "Si0.84375Ge0.15625", "second": "Si0.5Ge0.5"}, "junction": "Si₀.₈₄₃₇₅Ge₀.₁₅₆₂₅/Si₀.₅Ge₀.₅ on Si(110)", "substrate": "Si", "face": "110", "method": "VASP. Each layer is strained to the substrate's lattice and relaxed in r²SCAN+rVV10. Its band edges are HSE06's, plus the shift that spin–orbit coupling gives the valence edge in r²SCAN. A superlattice of the two, relaxed in r²SCAN, lines them up. An alloy's conduction edge is the centre of its lowest unfolded valley. Its valence edge comes from the centre of its cell's three top levels, split again by the standard three-band formula, with its parents' calculated splitting under this strain and the cell's own strength of spin–orbit coupling.", "check_against_measurements": {"summary": "Against 19 measured junctions on (001), the barrier for holes missed by 0.10 eV on average, which passed narrowly. Most were measured by only one laboratory each, 17 have pure silicon as one side, and only three differ in tin, by up to 10%. The four barriers for electrons all join silicon to alloys with at most 35% germanium, so those in germanium-rich or tin alloys are unchecked, as are junctions of germanium with its tin alloys, the (110) face and the gaps.", "properties": {"barrier for holes": {"bar": "met", "least_change_taken_as_resolved": "0.2 eV"}, "barrier for electrons": {"bar": "missed, with only four measured junctions against the six needed, though those were 0.05 eV off on average", "least_change_taken_as_resolved": "0.2 eV"}}}, "limits": "The atoms are at rest and the interfaces abrupt. Each layer is taken as coherent and uniform, whether or not it could be grown so. This method's gaps are mostly too small, by up to about 0.3 eV in cubic III–V compounds, 0.5 in cubic II–VI ones and 0.9 in ZnO, so it can close a narrow gap that is really open. Against the centre of the top levels in cells of 256 atoms, in r²SCAN without spin–orbit coupling, an alloy's valence edge was mostly within 0.04 eV, but up to 0.12 too low in alloys of very unlike anions, whose highest, partly localised level lay up to 0.18 above it. The small cell also mixes the valleys, so the conduction edge can lie 0.3 eV above the cell's lowest level, and is then uncertain by about 0.1.", "definition": "A barrier is the step in energy that a carrier meets in passing from the first layer into the second, as the mean of the superlattice's two interfaces. For electrons it is the second layer's conduction edge less the first's, and for holes the first layer's valence edge less the second's.", "barriers_eV": {"HSE06": {"electrons": 0.068, "holes": -0.349}, "HSE06 with spin–orbit coupling": {"electrons": 0.068, "holes": -0.368}}, "alignment_as_calculated": "of type II, with electrons in the first layer and holes in the second, whose edges lie 0.63 eV apart, though its smaller barrier is near enough to zero for the method's error to change the type", "first_layer": {"material": "Si0.84375Ge0.15625", "cell": "one special quasirandom structure of 32 atoms", "unstrained_a_by_Vegards_law_A": 5.466, "mean_strain_in_plane_percent": -0.62, "strain_along_growth_axis_percent": 0.2, "mean_tensile_stress_in_plane_GPa": -1.2, "mean_bond_lengths_A": {"Ge–Ge": 2.423, "Si–Ge": 2.382, "Si–Si": 2.348}, "band_gap_eV": {"HSE06": 1.017, "HSE06 with spin–orbit coupling": 0.993}, "HSE06_valleys_above_conduction_edge_eV": {"Δ": [0.05, 0.05, 0.0], "X": [0.14, 0.13, 0.08], "L": [1.02, 1.02, 0.92, 0.93], "Γ": [2.12]}, "splitting_of_top_two_valence_bands_from_its_parents_under_this_strain_eV": 0.04, "small_cells_own_highest_level_above_the_valence_edge_eV": -0.005, "structure_before_relaxing": {"cell_A": [[7.682, 0.0, 0.0], [0.0, 10.864, 0.0], [0.0, 0.0, 7.759]], "symbols": ["Si", "Si", "Si", "Si", "Ge", "Si", "Si", "Si", "Si", "Si", "Si", "Si", "Si", "Si", "Si", "Si", "Si", "Si", "Si", "Ge", "Si", "Ge", "Si", "Si", "Si", "Si", "Si", "Ge", "Si", "Si", "Si", "Ge"], "positions_A": [[0.0, 0.0, 0.97], [0.0, 1.358, 2.91], [1.92, 2.716, 2.91], [1.92, 4.074, 0.97], [0.0, 0.0, 4.849], [0.0, 1.358, 6.789], [1.92, 2.716, 6.789], [1.92, 4.074, 4.849], [0.0, 5.432, 0.97], [0.0, 6.79, 2.91], [1.92, 8.148, 2.91], [1.92, 9.506, 0.97], [0.0, 5.432, 4.849], [0.0, 6.79, 6.789], [1.92, 8.148, 6.789], [1.92, 9.506, 4.849], [3.841, 0.0, 0.97], [3.841, 1.358, 2.91], [5.762, 2.716, 2.91], [5.762, 4.074, 0.97], [3.841, 0.0, 4.849], [3.841, 1.358, 6.789], [5.762, 2.716, 6.789], [5.762, 4.074, 4.849], [3.841, 5.432, 0.97], [3.841, 6.79, 2.91], [5.762, 8.148, 2.91], [5.762, 9.506, 0.97], [3.841, 5.432, 4.849], [3.841, 6.79, 6.789], [5.762, 8.148, 6.789], [5.762, 9.506, 4.849]]}, "structure_after_relaxing": {"cell_A": [[7.682, 0.0, 0.0], [0.0, 10.864, 0.0], [0.0, 0.0, 7.745]], "symbols": ["Si", "Si", "Si", "Si", "Ge", "Si", "Si", "Si", "Si", "Si", "Si", "Si", "Si", "Si", "Si", "Si", "Si", "Si", "Si", "Ge", "Si", "Ge", "Si", "Si", "Si", "Si", "Si", "Ge", "Si", "Si", "Si", "Ge"], "positions_A": [[0.024, 0.023, 0.969], [0.01, 1.38, 2.884], [1.923, 2.734, 2.901], [1.92, 4.082, 0.972], [0.029, 0.02, 4.841], [0.011, 1.381, 6.798], [1.901, 2.754, 6.78], [1.917, 4.076, 4.837], [0.027, 5.455, 0.971], [0.011, 6.782, 2.908], [1.921, 8.148, 2.904], [1.918, 9.501, 0.972], [0.004, 5.434, 4.837], [0.011, 6.783, 6.774], [1.925, 8.154, 6.777], [1.94, 9.479, 4.837], [3.817, 0.002, 0.992], [3.829, 1.358, 2.907], [5.758, 2.703, 2.925], [5.762, 4.08, 0.972], [3.813, -0.004, 4.816], [3.83, 1.358, 6.774], [5.781, 2.723, 6.757], [5.765, 4.074, 4.837], [3.814, 5.449, 0.968], [3.83, 6.777, 2.904], [5.762, 8.101, 2.9], [5.765, 9.498, 0.972], [3.837, 5.428, 4.841], [3.83, 6.777, 6.777], [5.758, 8.107, 6.781], [5.74, 9.476, 4.837]]}}, "second_layer": {"material": "Si0.5Ge0.5", "cell": "one special quasirandom structure of 32 atoms", "unstrained_a_by_Vegards_law_A": 5.541, "mean_strain_in_plane_percent": -1.97, "strain_along_growth_axis_percent": 0.76, "mean_tensile_stress_in_plane_GPa": -3.8, "mean_bond_lengths_A": {"Ge–Ge": 2.415, "Si–Ge": 2.373, "Si–Si": 2.337}, "band_gap_eV": {"HSE06": 0.735, "HSE06 with spin–orbit coupling": 0.693}, "HSE06_valleys_above_conduction_edge_eV": {"Δ": [0.23, 0.23, 0.0], "X": [0.36, 0.36, 0.02], "L": [0.92, 0.92, 0.58, 0.58], "Γ": [1.81]}, "splitting_of_top_two_valence_bands_from_its_parents_under_this_strain_eV": 0.098, "small_cells_own_highest_level_above_the_valence_edge_eV": -0.006, "structure_before_relaxing": {"cell_A": [[7.682, 0.0, 0.0], [0.0, 10.864, 0.0], [0.0, 0.0, 7.93]], "symbols": ["Ge", "Si", "Ge", "Ge", "Ge", "Si", "Si", "Si", "Ge", "Ge", "Si", "Ge", "Ge", "Ge", "Ge", "Si", "Si", "Si", "Si", "Ge", "Si", "Si", "Ge", "Si", "Si", "Ge", "Ge", "Ge", "Si", "Ge", "Si", "Si"], "positions_A": [[0.0, 0.0, 0.991], [0.0, 1.358, 2.974], [1.92, 2.716, 2.974], [1.92, 4.074, 0.991], [0.0, 0.0, 4.956], [0.0, 1.358, 6.939], [1.92, 2.716, 6.939], [1.92, 4.074, 4.956], [0.0, 5.432, 0.991], [0.0, 6.79, 2.974], [1.92, 8.148, 2.974], [1.92, 9.506, 0.991], [0.0, 5.432, 4.956], [0.0, 6.79, 6.939], [1.92, 8.148, 6.939], [1.92, 9.506, 4.956], [3.841, 0.0, 0.991], [3.841, 1.358, 2.974], [5.762, 2.716, 2.974], [5.762, 4.074, 0.991], [3.841, 0.0, 4.956], [3.841, 1.358, 6.939], [5.762, 2.716, 6.939], [5.762, 4.074, 4.956], [3.841, 5.432, 0.991], [3.841, 6.79, 2.974], [5.762, 8.148, 2.974], [5.762, 9.506, 0.991], [3.841, 5.432, 4.956], [3.841, 6.79, 6.939], [5.762, 8.148, 6.939], [5.762, 9.506, 4.956]]}, "structure_after_relaxing": {"cell_A": [[7.682, 0.0, 0.0], [0.0, 10.864, 0.0], [0.0, 0.0, 7.896]], "symbols": ["Ge", "Si", "Ge", "Ge", "Ge", "Si", "Si", "Si", "Ge", "Ge", "Si", "Ge", "Ge", "Ge", "Ge", "Si", "Si", "Si", "Si", "Ge", "Si", "Si", "Ge", "Si", "Si", "Ge", "Ge", "Ge", "Si", "Ge", "Si", "Si"], "positions_A": [[0.0, 0.067, 0.987], [-0.027, 1.374, 2.977], [1.935, 2.7, 2.99], [1.949, 4.041, 0.956], [-0.0, 0.01, 4.935], [0.027, 1.374, 6.893], [1.935, 2.699, 6.879], [1.949, 4.041, 4.962], [-0.0, 5.445, 0.987], [0.03, 6.809, 2.977], [1.939, 8.184, 2.991], [1.95, 9.518, 1.018], [0.0, 5.389, 4.935], [-0.03, 6.809, 6.892], [1.937, 8.185, 6.881], [1.95, 9.519, 4.908], [3.841, 0.061, 0.987], [3.868, 1.322, 2.974], [5.747, 2.699, 2.991], [5.733, 4.041, 1.018], [3.841, 0.012, 4.935], [3.814, 1.322, 6.896], [5.748, 2.7, 6.88], [5.733, 4.041, 4.908], [3.841, 5.44, 0.987], [3.812, 6.749, 2.974], [5.745, 8.185, 2.989], [5.732, 9.518, 0.956], [3.841, 5.391, 4.935], [3.87, 6.749, 6.896], [5.743, 8.184, 6.879], [5.732, 9.519, 4.962]]}}, "superlattice_before_relaxing": {"cell_A": [[7.682, 0.0, 0.0], [0.0, 10.864, 0.0], [0.0, 0.0, 31.282]], "symbols": ["Si", "Si", "Si", "Si", "Ge", "Si", "Si", "Si", "Si", "Si", "Si", "Si", "Si", "Si", "Si", "Si", "Si", "Si", "Si", "Ge", "Si", "Ge", "Si", "Si", "Si", "Si", "Si", "Ge", "Si", "Si", "Si", "Ge", "Si", "Si", "Si", "Si", "Ge", "Si", "Si", "Si", "Si", "Si", "Si", "Si", "Si", "Si", "Si", "Si", "Si", "Si", "Si", "Ge", "Si", "Ge", "Si", "Si", "Si", "Si", "Si", "Ge", "Si", "Si", "Si", "Ge", "Ge", "Si", "Ge", "Ge", "Ge", "Si", "Si", "Si", "Ge", "Ge", "Si", "Ge", "Ge", "Ge", "Ge", "Si", "Si", "Si", "Si", "Ge", "Si", "Si", "Ge", "Si", "Si", "Ge", "Ge", "Ge", "Si", "Ge", "Si", "Si", "Ge", "Si", "Ge", "Ge", "Ge", "Si", "Si", "Si", "Ge", "Ge", "Si", "Ge", "Ge", "Ge", "Ge", "Si", "Si", "Si", "Si", "Ge", "Si", "Si", "Ge", "Si", "Si", "Ge", "Ge", "Ge", "Si", "Ge", "Si", "Si"], "positions_A": [[0.024, 0.023, 0.969], [0.01, 1.38, 2.884], [1.923, 2.734, 2.901], [1.92, 4.082, 0.972], [0.029, 0.02, 4.841], [0.011, 1.381, 6.798], [1.901, 2.754, 6.78], [1.917, 4.076, 4.837], [0.027, 5.455, 0.971], [0.011, 6.782, 2.908], [1.921, 8.148, 2.904], [1.918, 9.501, 0.972], [0.004, 5.434, 4.837], [0.011, 6.783, 6.774], [1.925, 8.154, 6.777], [1.94, 9.479, 4.837], [3.817, 0.002, 0.992], [3.829, 1.358, 2.907], [5.758, 2.703, 2.925], [5.762, 4.08, 0.972], [3.813, 10.86, 4.816], [3.83, 1.358, 6.774], [5.781, 2.723, 6.757], [5.765, 4.074, 4.837], [3.814, 5.449, 0.968], [3.83, 6.777, 2.904], [5.762, 8.101, 2.9], [5.765, 9.498, 0.972], [3.837, 5.428, 4.841], [3.83, 6.777, 6.777], [5.758, 8.107, 6.781], [5.74, 9.476, 4.837], [0.024, 0.023, 8.714], [0.01, 1.38, 10.629], [1.923, 2.734, 10.646], [1.92, 4.082, 8.717], [0.029, 0.02, 12.586], [0.011, 1.381, 14.543], [1.901, 2.754, 14.526], [1.917, 4.076, 12.583], [0.027, 5.455, 8.717], [0.011, 6.782, 10.653], [1.921, 8.148, 10.649], [1.918, 9.501, 8.717], [0.004, 5.434, 12.583], [0.011, 6.783, 14.519], [1.925, 8.154, 14.522], [1.94, 9.479, 12.582], [3.817, 0.002, 8.737], [3.829, 1.358, 10.652], [5.758, 2.703, 10.67], [5.762, 4.08, 8.717], [3.813, 10.86, 12.562], [3.83, 1.358, 14.519], [5.781, 2.723, 14.503], [5.765, 4.074, 12.583], [3.814, 5.449, 8.713], [3.83, 6.777, 10.65], [5.762, 8.101, 10.645], [5.765, 9.498, 8.717], [3.837, 5.428, 12.586], [3.83, 6.777, 14.522], [5.758, 8.107, 14.527], [5.74, 9.476, 12.582], [0.0, 0.067, 16.477], [7.655, 1.374, 18.467], [1.935, 2.7, 18.48], [1.949, 4.041, 16.447], [7.682, 0.01, 20.425], [0.027, 1.374, 22.384], [1.935, 2.699, 22.369], [1.949, 4.041, 20.452], [7.682, 5.445, 16.477], [0.03, 6.809, 18.468], [1.939, 8.184, 18.482], [1.95, 9.518, 16.509], [0.0, 5.389, 20.425], [7.652, 6.809, 22.383], [1.937, 8.185, 22.371], [1.95, 9.519, 20.399], [3.841, 0.061, 16.477], [3.868, 1.322, 18.464], [5.747, 2.699, 18.481], [5.733, 4.041, 16.508], [3.841, 0.012, 20.425], [3.814, 1.322, 22.387], [5.748, 2.7, 22.371], [5.733, 4.041, 20.399], [3.841, 5.44, 16.477], [3.812, 6.749, 18.465], [5.745, 8.185, 18.48], [5.732, 9.518, 16.446], [3.841, 5.391, 20.425], [3.87, 6.749, 22.386], [5.743, 8.184, 22.369], [5.732, 9.519, 20.452], [0.0, 0.067, 24.373], [7.655, 1.374, 26.363], [1.935, 2.7, 26.376], [1.949, 4.041, 24.343], [7.682, 0.01, 28.321], [0.027, 1.374, 30.28], [1.935, 2.699, 30.265], [1.949, 4.041, 28.348], [7.682, 5.445, 24.373], [0.03, 6.809, 26.364], [1.939, 8.184, 26.377], [1.95, 9.518, 24.405], [0.0, 5.389, 28.321], [7.652, 6.809, 30.279], [1.937, 8.185, 30.267], [1.95, 9.519, 28.295], [3.841, 0.061, 24.373], [3.868, 1.322, 26.36], [5.747, 2.699, 26.377], [5.733, 4.041, 24.404], [3.841, 0.012, 28.321], [3.814, 1.322, 30.283], [5.748, 2.7, 30.267], [5.733, 4.041, 28.295], [3.841, 5.44, 24.373], [3.812, 6.749, 26.361], [5.745, 8.185, 26.376], [5.732, 9.518, 24.342], [3.841, 5.391, 28.321], [3.87, 6.749, 30.282], [5.743, 8.184, 30.265], [5.732, 9.519, 28.348]]}, "superlattice_after_relaxing": {"cell_A": [[7.682, 0.0, 0.0], [0.0, 10.864, 0.0], [0.0, 0.0, 31.282]], "symbols": ["Si", "Si", "Si", "Si", "Ge", "Si", "Si", "Si", "Si", "Si", "Si", "Si", "Si", "Si", "Si", "Si", "Si", "Si", "Si", "Ge", "Si", "Ge", "Si", "Si", "Si", "Si", "Si", "Ge", "Si", "Si", "Si", "Ge", "Si", "Si", "Si", "Si", "Ge", "Si", "Si", "Si", "Si", "Si", "Si", "Si", "Si", "Si", "Si", "Si", "Si", "Si", "Si", "Ge", "Si", "Ge", "Si", "Si", "Si", "Si", "Si", "Ge", "Si", "Si", "Si", "Ge", "Ge", "Si", "Ge", "Ge", "Ge", "Si", "Si", "Si", "Ge", "Ge", "Si", "Ge", "Ge", "Ge", "Ge", "Si", "Si", "Si", "Si", "Ge", "Si", "Si", "Ge", "Si", "Si", "Ge", "Ge", "Ge", "Si", "Ge", "Si", "Si", "Ge", "Si", "Ge", "Ge", "Ge", "Si", "Si", "Si", "Ge", "Ge", "Si", "Ge", "Ge", "Ge", "Ge", "Si", "Si", "Si", "Si", "Ge", "Si", "Si", "Ge", "Si", "Si", "Ge", "Ge", "Ge", "Si", "Ge", "Si", "Si"], "positions_A": [[0.025, 0.03, 0.965], [0.01, 1.385, 2.88], [1.923, 2.738, 2.9], [1.925, 4.065, 0.959], [0.031, 0.018, 4.832], [0.011, 1.382, 6.789], [1.901, 2.756, 6.769], [1.916, 4.083, 4.832], [0.026, 5.431, 0.997], [0.013, 6.782, 2.91], [1.922, 8.148, 2.903], [1.924, 9.53, 0.996], [0.004, 5.441, 4.84], [0.011, 6.787, 6.772], [1.926, 8.154, 6.776], [1.941, 9.476, 4.836], [3.816, 0.031, 0.964], [3.83, 1.367, 2.897], [5.759, 2.701, 2.939], [5.758, 4.075, 0.994], [3.813, 10.858, 4.802], [3.831, 1.359, 6.762], [5.782, 2.725, 6.755], [5.766, 4.081, 4.841], [3.815, 5.433, 0.987], [3.829, 6.777, 2.905], [5.761, 8.101, 2.876], [5.759, 9.517, 0.953], [3.838, 5.432, 4.842], [3.831, 6.779, 6.776], [5.758, 8.109, 6.771], [5.741, 9.474, 4.82], [0.025, 0.026, 8.706], [0.011, 1.38, 10.622], [1.922, 2.737, 10.634], [1.921, 4.083, 8.705], [0.029, 0.018, 12.579], [0.004, 1.405, 14.515], [1.908, 2.737, 14.484], [1.919, 4.083, 12.565], [0.027, 5.455, 8.708], [0.012, 6.784, 10.638], [1.921, 8.15, 10.642], [1.918, 9.504, 8.712], [0.002, 5.436, 12.563], [0.003, 6.803, 14.477], [1.933, 8.134, 14.502], [1.944, 9.479, 12.578], [3.817, 0.006, 8.73], [3.829, 1.362, 10.649], [5.759, 2.702, 10.668], [5.762, 4.081, 8.716], [3.815, 10.86, 12.557], [3.837, 1.355, 14.517], [5.774, 2.735, 14.496], [5.764, 4.08, 12.575], [3.814, 5.45, 8.709], [3.83, 6.781, 10.642], [5.763, 8.101, 10.636], [5.764, 9.501, 8.708], [3.84, 5.429, 12.573], [3.839, 6.766, 14.513], [5.751, 8.114, 14.521], [5.738, 9.478, 12.573], [0.0, 0.058, 16.482], [7.655, 1.369, 18.47], [1.935, 2.696, 18.482], [1.946, 4.058, 16.46], [7.681, 0.012, 20.434], [0.027, 1.373, 22.393], [1.935, 2.699, 22.38], [1.95, 4.034, 20.458], [7.683, 5.47, 16.45], [0.028, 6.808, 18.466], [1.938, 8.183, 18.482], [1.945, 9.485, 16.483], [0.0, 5.381, 20.422], [7.652, 6.805, 22.383], [1.937, 8.184, 22.371], [1.95, 9.521, 20.399], [3.841, 0.031, 16.506], [3.869, 1.314, 18.474], [5.746, 2.701, 18.468], [5.736, 4.047, 16.486], [3.841, 0.015, 20.439], [3.813, 1.322, 22.398], [5.747, 2.699, 22.371], [5.731, 4.034, 20.394], [3.84, 5.456, 16.459], [3.812, 6.747, 18.464], [5.745, 8.184, 18.504], [5.738, 9.496, 16.464], [3.84, 5.385, 20.424], [3.87, 6.746, 22.386], [5.743, 8.182, 22.378], [5.731, 9.521, 20.468], [-0.001, 0.066, 24.383], [7.653, 1.376, 26.371], [1.935, 2.699, 26.391], [1.95, 4.04, 24.354], [7.683, 0.012, 28.328], [0.035, 1.35, 30.308], [1.928, 2.717, 30.307], [1.947, 4.035, 28.368], [7.682, 5.447, 24.383], [0.029, 6.807, 26.38], [1.94, 8.181, 26.385], [1.95, 9.515, 24.41], [0.002, 5.387, 28.342], [7.661, 6.787, 30.322], [1.928, 8.205, 30.288], [1.947, 9.518, 28.3], [3.841, 0.06, 24.381], [3.869, 1.32, 26.366], [5.744, 2.702, 26.381], [5.731, 4.041, 24.406], [3.839, 0.013, 28.327], [3.806, 1.325, 30.285], [5.754, 2.688, 30.274], [5.734, 4.036, 28.305], [3.84, 5.441, 24.377], [3.811, 6.744, 26.37], [5.743, 8.185, 26.385], [5.731, 9.515, 24.35], [3.838, 5.388, 28.336], [3.861, 6.76, 30.29], [5.753, 8.174, 30.269], [5.734, 9.516, 28.357]]}, "run_times": ["r²SCAN+rVV10 relaxation of a strained layer in VASP, 2 runs (32 atoms): 734 to 872 s each on 16 vCPUs (AMD EPYC).", "r²SCAN and HSE06 levels of a strained layer in VASP, 2 runs (32 atoms): 751 to 1,861 s each on 16 vCPUs (AMD EPYC).", "r²SCAN levels of a strained layer, without and with spin–orbit coupling, in VASP, 2 runs (32 atoms): 277 to 417 s each on 16 vCPUs (AMD EPYC).", "r²SCAN relaxation of the superlattice in VASP (128 atoms): 808 s on 60 vCPUs (AMD EPYC)."]}